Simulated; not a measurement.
{"series": "on amorphous SiO₂ with 4.1 OH per nm²: first M(NMe₂)₄ binds at O–H and loses NMe₂ as HNMe₂; and in this step the grafted group loses NMe₂ as HNMe₂ to another O–H", "what_changes": "the central atom M", "about": "These values are gathered from the members' own records, and the series may have further members that aren't given here. A pair of members is compared in the methods that have both. The methods disagree on it if two put it in opposite orders, each by more than any stated margin, and it's otherwise too close to tell if one is within that margin. Signs are counted likewise. A percentage is null where the mean size is within the margin. Agreement between methods doesn't show that they're right.", "quantities": [{"quantity": "the barrier from the lowest earlier minimum on the surface to the saddle, in eV", "methods_and_checks": [{"for": ["Sn", "V"], "about": "Plane-wave PAW DFT on slabs in the DFT code, with no zero-point terms. A learned potential proposed the structures, r²SCAN+rVV10 converged them, and any other method is a single point on those. This sort of step missed our check against measurements. Against 4 measured apparent activation energies, of silanes with silica's OH and of water with Al–CH₃, with zero-point terms added, r²SCAN+rVV10 was off by 0.27 eV on average (31% of their mean size), and too low in 2. On the same structures the error was 0.26 eV (30%) in HSE06-D3(BJ), 0.28 eV (33%) in rev-vdW-DF2, 0.48 eV (56%) in RPBE. Of 5 differences over 0.3 eV between those cases, r²SCAN+rVV10 had the right sign in 3, and was off by 0.45 eV (55%) on average. One reference was measured in supercritical CO₂, and one is our slope through two measured rates. No barrier of a metal precursor, or on a nitride, was checked. As a rough test of energies, one molecule's ligand exchanges in r²SCAN+rVV10 released this share of a whole cycle's measured heat, which includes the film's condensation: 72% for Al₂O₃. RPBE has no dispersion term, so can put a state that dispersion binds, as it does a large adsorbed molecule, far too high. The methods' agreement is therefore also counted without it. A value “on a cluster” is a hybrid's on the slab, corrected to the named method on a cluster that is cut from it, and so isn't independent of that hybrid's."}, {"for": ["Zr"], "about": "Plane-wave PAW DFT on slabs in the DFT code, with no zero-point terms. A learned potential proposed the structures, r²SCAN+rVV10 converged them, and any other method is a single point on those. This sort of step missed our check against measurements. Against 4 measured apparent activation energies, of silanes with silica's OH and of water with Al–CH₃, with zero-point terms added, r²SCAN+rVV10 was off by 0.27 eV on average (31% of their mean size), and too low in 2. On the same structures the error was 0.26 eV (30%) in HSE06-D3(BJ), 0.28 eV (33%) in rev-vdW-DF2, 0.48 eV (56%) in RPBE. Of 5 differences over 0.3 eV between those cases, r²SCAN+rVV10 had the right sign in 3, and was off by 0.45 eV (55%) on average. One reference was measured in supercritical CO₂, and one is our slope through two measured rates. No barrier of a metal precursor, or on a nitride, was checked. As a rough test of energies, one molecule's ligand exchanges in r²SCAN+rVV10 released this share of a whole cycle's measured heat, which includes the film's condensation: 72% for Al₂O₃. RPBE has no dispersion term, so can put a state that dispersion binds, as it does a large adsorbed molecule, far too high. The methods' agreement is therefore also counted without it."}], "members": [{"member": "Sn", "note": "Its first exchange was kept to paired silanols, and so may be at another site than that exchange's own record has. It lies at whichever site of one amorphous patch its own search chose, so a difference from another member can be that of their sites.", "r²SCAN+rVV10": 0.34, "CCSD(T) on a cluster": 0.51, "HSE06-D3(BJ)": 0.47, "rev-vdW-DF2": 0.35, "RPBE": 0.28, "ωB97M-V": 0.5}, {"member": "V", "note": "Its own record lists a doubt. Its first exchange was kept to paired silanols, and so may be at another site than that exchange's own record has. It lies at whichever site of one amorphous patch its own search chose, so a difference from another member can be that of their sites.", "r²SCAN+rVV10": 0.51, "CCSD(T) on a cluster": 0.65, "HSE06-D3(BJ)": 0.65, "rev-vdW-DF2": 0.52, "RPBE": 0.52, "ωB97M-V": 0.62}, {"member": "Zr", "note": "Its own record lists a doubt. Its step draws two distant sites together, and its energies may be far lower at a closer pair. Its first exchange was kept to paired silanols, and so may be at another site than that exchange's own record has. It lies at whichever site of one amorphous patch its own search chose, so a difference from another member can be that of their sites.", "r²SCAN+rVV10": 0.1, "HSE06-D3(BJ)": 0.16, "rev-vdW-DF2": 0.12, "RPBE": 0.31, "ωB97M-V": 0.19}], "agreement": {"margin": 0.03, "all methods but CCSD(T) on a cluster and RPBE": {"on_each_member's_sign": {"agree": 3, "disagree": 0}, "on_each_pair's_order": {"agree": 3, "disagree": 0}}, "all methods": {"on_each_member's_sign": {"agree": 3, "disagree": 0}, "on_each_pair's_order": {"agree": 2, "disagree": 0, "too_close_to_tell": 1}}, "HSE06-D3(BJ) against r²SCAN+rVV10": {"on_each_member's_sign": {"agree": 3, "disagree": 0}, "on_each_pair's_order": {"agree": 3, "disagree": 0}, "mean_difference": 0.11, "mean_absolute_difference_as_percent_of_the_mean_size": 34.7, "mean_absolute_difference_in_changes_between_members_as_percent_of_their_mean_size": 19.5}, "rev-vdW-DF2 against r²SCAN+rVV10": {"on_each_member's_sign": {"agree": 3, "disagree": 0}, "on_each_pair's_order": {"agree": 3, "disagree": 0}, "mean_difference": 0.0133, "mean_absolute_difference_as_percent_of_the_mean_size": 4.2, "mean_absolute_difference_in_changes_between_members_as_percent_of_their_mean_size": 2.4}, "ωB97M-V against r²SCAN+rVV10": {"on_each_member's_sign": {"agree": 3, "disagree": 0}, "on_each_pair's_order": {"agree": 3, "disagree": 0}, "mean_difference": 0.12, "mean_absolute_difference_as_percent_of_the_mean_size": 37.9, "mean_absolute_difference_in_changes_between_members_as_percent_of_their_mean_size": 17.1}, "RPBE against r²SCAN+rVV10": {"on_each_member's_sign": {"agree": 3, "disagree": 0}, "on_each_pair's_order": {"agree": 2, "disagree": 0, "too_close_to_tell": 1}, "mean_difference": 0.0533, "mean_absolute_difference_as_percent_of_the_mean_size": 29.5, "mean_absolute_difference_in_changes_between_members_as_percent_of_their_mean_size": 65.9}, "CCSD(T) on a cluster against r²SCAN+rVV10": {"on_each_member's_sign": {"agree": 2, "disagree": 0}, "on_each_pair's_order": {"agree": 1, "disagree": 0}, "mean_difference": 0.155, "mean_absolute_difference_as_percent_of_the_mean_size": 36.5, "mean_absolute_difference_in_changes_between_members_as_percent_of_their_mean_size": 17.6}}}, {"quantity": "the largest rise on the whole way from the reactants to the products, any desorption included, in eV", "methods_and_checks": [{"for": ["Sn", "V"], "about": "Plane-wave PAW DFT on slabs in the DFT code, with no zero-point terms. A learned potential proposed the structures, r²SCAN+rVV10 converged them, and any other method is a single point on those. This sort of step missed our check against measurements. Against 4 measured apparent activation energies, of silanes with silica's OH and of water with Al–CH₃, with zero-point terms added, r²SCAN+rVV10 was off by 0.27 eV on average (31% of their mean size), and too low in 2. On the same structures the error was 0.26 eV (30%) in HSE06-D3(BJ), 0.28 eV (33%) in rev-vdW-DF2, 0.48 eV (56%) in RPBE. Of 5 differences over 0.3 eV between those cases, r²SCAN+rVV10 had the right sign in 3, and was off by 0.45 eV (55%) on average. One reference was measured in supercritical CO₂, and one is our slope through two measured rates. No barrier of a metal precursor, or on a nitride, was checked. As a rough test of energies, one molecule's ligand exchanges in r²SCAN+rVV10 released this share of a whole cycle's measured heat, which includes the film's condensation: 72% for Al₂O₃. RPBE has no dispersion term, so can put a state that dispersion binds, as it does a large adsorbed molecule, far too high. The methods' agreement is therefore also counted without it. A value “on a cluster” is a hybrid's on the slab, corrected to the named method on a cluster that is cut from it, and so isn't independent of that hybrid's."}, {"for": ["Zr"], "about": "Plane-wave PAW DFT on slabs in the DFT code, with no zero-point terms. A learned potential proposed the structures, r²SCAN+rVV10 converged them, and any other method is a single point on those. This sort of step missed our check against measurements. Against 4 measured apparent activation energies, of silanes with silica's OH and of water with Al–CH₃, with zero-point terms added, r²SCAN+rVV10 was off by 0.27 eV on average (31% of their mean size), and too low in 2. On the same structures the error was 0.26 eV (30%) in HSE06-D3(BJ), 0.28 eV (33%) in rev-vdW-DF2, 0.48 eV (56%) in RPBE. Of 5 differences over 0.3 eV between those cases, r²SCAN+rVV10 had the right sign in 3, and was off by 0.45 eV (55%) on average. One reference was measured in supercritical CO₂, and one is our slope through two measured rates. No barrier of a metal precursor, or on a nitride, was checked. As a rough test of energies, one molecule's ligand exchanges in r²SCAN+rVV10 released this share of a whole cycle's measured heat, which includes the film's condensation: 72% for Al₂O₃. RPBE has no dispersion term, so can put a state that dispersion binds, as it does a large adsorbed molecule, far too high. The methods' agreement is therefore also counted without it."}], "members": [{"member": "Sn", "note": "Its first exchange was kept to paired silanols, and so may be at another site than that exchange's own record has. It lies at whichever site of one amorphous patch its own search chose, so a difference from another member can be that of their sites.", "r²SCAN+rVV10": 0.92, "CCSD(T) on a cluster": 0.91, "HSE06-D3(BJ)": 0.82, "rev-vdW-DF2": 0.78, "RPBE": 0.28, "ωB97M-V": 0.91}, {"member": "V", "note": "Its own record lists a doubt. Its first exchange was kept to paired silanols, and so may be at another site than that exchange's own record has. It lies at whichever site of one amorphous patch its own search chose, so a difference from another member can be that of their sites.", "r²SCAN+rVV10": 0.74, "CCSD(T) on a cluster": 0.82, "HSE06-D3(BJ)": 0.75, "rev-vdW-DF2": 0.67, "RPBE": 0.52, "ωB97M-V": 0.7}, {"member": "Zr", "note": "Other bonds changed too, so its value isn't this step's."}], "agreement": {"margin": 0.03, "all methods but CCSD(T) on a cluster and RPBE": {"on_each_member's_sign": {"agree": 2, "disagree": 0}, "on_each_pair's_order": {"agree": 1, "disagree": 0}}, "all methods": {"on_each_member's_sign": {"agree": 2, "disagree": 0}, "on_each_pair's_order": {"agree": 0, "disagree": 1}}, "HSE06-D3(BJ) against r²SCAN+rVV10": {"on_each_member's_sign": {"agree": 2, "disagree": 0}, "on_each_pair's_order": {"agree": 1, "disagree": 0}, "mean_difference": -0.045, "mean_absolute_difference_as_percent_of_the_mean_size": 6.6, "mean_absolute_difference_in_changes_between_members_as_percent_of_their_mean_size": 61.1}, "rev-vdW-DF2 against r²SCAN+rVV10": {"on_each_member's_sign": {"agree": 2, "disagree": 0}, "on_each_pair's_order": {"agree": 1, "disagree": 0}, "mean_difference": -0.105, "mean_absolute_difference_as_percent_of_the_mean_size": 12.7, "mean_absolute_difference_in_changes_between_members_as_percent_of_their_mean_size": 38.9}, "ωB97M-V against r²SCAN+rVV10": {"on_each_member's_sign": {"agree": 2, "disagree": 0}, "on_each_pair's_order": {"agree": 1, "disagree": 0}, "mean_difference": -0.025, "mean_absolute_difference_as_percent_of_the_mean_size": 3.0, "mean_absolute_difference_in_changes_between_members_as_percent_of_their_mean_size": 16.7}, "CCSD(T) on a cluster against r²SCAN+rVV10": {"on_each_member's_sign": {"agree": 2, "disagree": 0}, "on_each_pair's_order": {"agree": 1, "disagree": 0}, "mean_difference": 0.035, "mean_absolute_difference_as_percent_of_the_mean_size": 5.4, "mean_absolute_difference_in_changes_between_members_as_percent_of_their_mean_size": 50.0}, "RPBE against r²SCAN+rVV10": {"on_each_member's_sign": {"agree": 2, "disagree": 0}, "on_each_pair's_order": {"agree": 0, "disagree": 1}, "mean_difference": -0.43, "mean_absolute_difference_as_percent_of_the_mean_size": 51.8, "mean_absolute_difference_in_changes_between_members_as_percent_of_their_mean_size": 233.3}}}, {"quantity": "the reaction energy, in eV", "methods_and_checks": [{"for": ["Sn", "V"], "about": "Plane-wave PAW DFT on slabs in the DFT code, with no zero-point terms. A learned potential proposed the structures, r²SCAN+rVV10 converged them, and any other method is a single point on those. This sort of step missed our check against measurements. Against 4 measured apparent activation energies, of silanes with silica's OH and of water with Al–CH₃, with zero-point terms added, r²SCAN+rVV10 was off by 0.27 eV on average (31% of their mean size), and too low in 2. On the same structures the error was 0.26 eV (30%) in HSE06-D3(BJ), 0.28 eV (33%) in rev-vdW-DF2, 0.48 eV (56%) in RPBE. Of 5 differences over 0.3 eV between those cases, r²SCAN+rVV10 had the right sign in 3, and was off by 0.45 eV (55%) on average. One reference was measured in supercritical CO₂, and one is our slope through two measured rates. No barrier of a metal precursor, or on a nitride, was checked. As a rough test of energies, one molecule's ligand exchanges in r²SCAN+rVV10 released this share of a whole cycle's measured heat, which includes the film's condensation: 72% for Al₂O₃. RPBE has no dispersion term, so can put a state that dispersion binds, as it does a large adsorbed molecule, far too high. The methods' agreement is therefore also counted without it. A value “on a cluster” is a hybrid's on the slab, corrected to the named method on a cluster that is cut from it, and so isn't independent of that hybrid's."}, {"for": ["Zr"], "about": "Plane-wave PAW DFT on slabs in the DFT code, with no zero-point terms. A learned potential proposed the structures, r²SCAN+rVV10 converged them, and any other method is a single point on those. This sort of step missed our check against measurements. Against 4 measured apparent activation energies, of silanes with silica's OH and of water with Al–CH₃, with zero-point terms added, r²SCAN+rVV10 was off by 0.27 eV on average (31% of their mean size), and too low in 2. On the same structures the error was 0.26 eV (30%) in HSE06-D3(BJ), 0.28 eV (33%) in rev-vdW-DF2, 0.48 eV (56%) in RPBE. Of 5 differences over 0.3 eV between those cases, r²SCAN+rVV10 had the right sign in 3, and was off by 0.45 eV (55%) on average. One reference was measured in supercritical CO₂, and one is our slope through two measured rates. No barrier of a metal precursor, or on a nitride, was checked. As a rough test of energies, one molecule's ligand exchanges in r²SCAN+rVV10 released this share of a whole cycle's measured heat, which includes the film's condensation: 72% for Al₂O₃. RPBE has no dispersion term, so can put a state that dispersion binds, as it does a large adsorbed molecule, far too high. The methods' agreement is therefore also counted without it."}], "members": [{"member": "Sn", "note": "Its first exchange was kept to paired silanols, and so may be at another site than that exchange's own record has. It lies at whichever site of one amorphous patch its own search chose, so a difference from another member can be that of their sites.", "r²SCAN+rVV10": 0.37, "CCSD(T) on a cluster": 0.45, "HSE06-D3(BJ)": 0.48, "rev-vdW-DF2": 0.42, "RPBE": -0.23, "ωB97M-V": 0.44}, {"member": "V", "note": "Its own record lists a doubt. Its first exchange was kept to paired silanols, and so may be at another site than that exchange's own record has. It lies at whichever site of one amorphous patch its own search chose, so a difference from another member can be that of their sites.", "r²SCAN+rVV10": 0.52, "HSE06-D3(BJ)": 0.48, "rev-vdW-DF2": 0.43, "RPBE": -0.3, "ωB97M-V": 0.44}, {"member": "Zr", "note": "Its own record lists a doubt. Its step draws two distant sites together, and its energies may be far lower at a closer pair. Its first exchange was kept to paired silanols, and so may be at another site than that exchange's own record has. It lies at whichever site of one amorphous patch its own search chose, so a difference from another member can be that of their sites.", "r²SCAN+rVV10": -0.18, "HSE06-D3(BJ)": -0.19, "rev-vdW-DF2": -0.2, "RPBE": -0.57, "ωB97M-V": -0.24}], "agreement": {"margin": 0.03, "all methods but CCSD(T) on a cluster and RPBE": {"on_each_member's_sign": {"agree": 3, "disagree": 0}, "on_each_pair's_order": {"agree": 2, "disagree": 0, "too_close_to_tell": 1}}, "all methods": {"on_each_member's_sign": {"agree": 1, "disagree": 2}, "on_each_pair's_order": {"agree": 2, "disagree": 1}}, "HSE06-D3(BJ) against r²SCAN+rVV10": {"on_each_member's_sign": {"agree": 3, "disagree": 0}, "on_each_pair's_order": {"agree": 2, "disagree": 0, "too_close_to_tell": 1}, "mean_difference": 0.02, "mean_absolute_difference_as_percent_of_the_mean_size": 15.0, "mean_absolute_difference_in_changes_between_members_as_percent_of_their_mean_size": 21.4}, "rev-vdW-DF2 against r²SCAN+rVV10": {"on_each_member's_sign": {"agree": 3, "disagree": 0}, "on_each_pair's_order": {"agree": 2, "disagree": 0, "too_close_to_tell": 1}, "mean_difference": -0.02, "mean_absolute_difference_as_percent_of_the_mean_size": 15.0, "mean_absolute_difference_in_changes_between_members_as_percent_of_their_mean_size": 20.0}, "ωB97M-V against r²SCAN+rVV10": {"on_each_member's_sign": {"agree": 3, "disagree": 0}, "on_each_pair's_order": {"agree": 2, "disagree": 0, "too_close_to_tell": 1}, "mean_difference": -0.0233, "mean_absolute_difference_as_percent_of_the_mean_size": 19.6, "mean_absolute_difference_in_changes_between_members_as_percent_of_their_mean_size": 21.4}, "RPBE against r²SCAN+rVV10": {"on_each_member's_sign": {"agree": 1, "disagree": 2}, "on_each_pair's_order": {"agree": 2, "disagree": 1}, "mean_difference": -0.603, "mean_absolute_difference_as_percent_of_the_mean_size": 169.2, "mean_absolute_difference_in_changes_between_members_as_percent_of_their_mean_size": 61.4}}}]}